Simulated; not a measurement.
{"formula": "NbB", "space_group": "Cmcm", "property": "thermal expansion", "method": {"name": "the quasi-harmonic approximation to first order (Grüneisen's relation), by finite displacements in r²SCAN", "program": "The DFT code for the forces and stresses, with our own scripts for the phonons and their sums", "known_error": "In our test of r²SCAN on 24 metals, mostly elements, the mean coefficient near 300 K was typically 10% from the measured one, and nine in ten were within 27%, while along an axis r²SCAN and PBEsol differed by up to 7 × 10⁻⁶/K in seven metals, and by 17 in a layered one."}, "notes": ["The phonons are frozen waves at 4 special wavevectors, in supercells of up to 16 atoms, with the crystal pulled and pushed by up to 0.8%.", "The modes and the stiffness are kept as at 0 K, so above 300 K a real crystal's coefficient usually rises further than these do.", "The full quasi-harmonic approximation, which lets the crystal soften as it swells and here, as a simplification, takes each frequency as a straight line in the strain, is no surer than the first order.", "In our test, a finer set of wavevectors typically moved the Grüneisen parameter of a group of modes by under 0.1, but by up to 0.4, and its mean frequency by up to 6%.", "The listed modes are at the volume of 0 K, and their Grüneisen parameters are for pressure from all sides. A single mode's is less sure than a group's, above all at a low frequency.", "In a metal the axes are much less sure than their mean.", "Left out are defects, melting and other changes of phase, and any anharmonicity beyond the modes' shift with strain.", "A mean coefficient is over the directions, and at one temperature unless a range is named. The bulk moduli are Reuss's bound. Those at 0 and 300 K are the static lattice's at those temperatures' volumes, so they have only the softening that comes from swelling. The modes are grouped by frequency, and their Grüneisen parameters are weighted by heat capacity. Those, the thermal pressures and any compliances are at the volume of 0 K with zero-point motion, and the mean coefficient is the thermal pressure over three times the modulus there.", "Wavevectors q are in the reciprocal axes of the conventional cell."], "structure": {"cell": {"a": 3.299, "b": 8.744, "c": 3.166}, "sites": [["Nb", "4c", 0, 0.1453, 0.25], ["B", "4c", 0, 0.4417, 0.25]], "relaxed_in": "r²SCAN", "starting_structure": "a measured one from the Crystallography Open Database"}, "values": {"mean_linear_expansion_at_300_K_1e-6_per_K": 5.0, "expansion_by_axis_at_300_K_1e-6_per_K": {"a": 5.5, "b": 5.1, "c": 4.4}, "thermal_pressure_by_axis_at_300_K_MPa_per_K": {"a": 4.1, "b": 4.0, "c": 3.9}, "compliances_at_0_K_per_TPa": {"S11": 2.37, "S22": 2.06, "S33": 2.11, "S12": -0.47, "S13": -0.61, "S23": -0.31}, "mean_linear_expansion_by_temperature_1e-6_per_K": {"100 K": 1.6, "200 K": 3.8, "300 K": 5.0, "400 K": 5.7, "500 K": 6.1, "700 K": 6.4, "1000 K": 6.7, "1300 K": 6.8}, "mean_linear_expansion_from_300_to_1000_K_1e-6_per_K": 6.2, "fully_quasi_harmonic_expansion_at_300_K_1e-6_per_K": 5.1, "mean_gruneisen_parameter_at_300_K": 1.5, "mean_frequency_by_half_of_the_modes_cm-1": {"lower": 226, "upper": 561}, "gruneisen_parameter_by_half_of_the_modes": {"lower": 1.5, "upper": 1.5}, "part_of_mean_expansion_by_half_of_the_modes_1e-6_per_K": {"lower": 3.1, "upper": 1.9}, "thermal_pressure_at_300_K_MPa_per_K": 4.0, "zero_point_swelling_percent_of_volume": 0.57, "volume_at_300_K_Å3_per_atom": 11.51, "density_at_300_K_g_per_cm3": 7.48, "static_bulk_modulus_GPa": 271, "bulk_modulus_at_0_K_GPa": 266, "bulk_modulus_at_300_K_GPa": 264, "heat_capacity_at_constant_pressure_at_300_K_J_per_K_mol_atoms": 18.6, "specific_heat_at_300_K_J_per_g_K": 0.359, "electrons_part_of_heat_capacity_J_per_K_mol_atoms": 0.2, "calculated_wavevectors": [{"at": "q = (1/4, 1/4, 0)", "percent_of_zone": 25.0, "modes_as_cm-1_and_gruneisen_parameter": [[132, 1.3], [143, 1.4], [194, 1.68], [233, 1.5], [236, 1.56], [262, 1.58], [462, 1.5], [475, 1.68], [565, 1.54], [582, 1.48], [604, 1.26], [614, 1.78]]}, {"at": "q = (1/4, 3/4, 0)", "percent_of_zone": 25.0, "modes_as_cm-1_and_gruneisen_parameter": [[168, 1.3], [185, 1.35], [215, 1.4], [223, 1.38], [238, 1.86], [261, 1.78], [469, 1.5], [482, 1.62], [573, 1.5], [591, 1.39], [598, 1.34], [616, 1.75]]}, {"at": "q = (1/4, 1/4, 1/2)", "percent_of_zone": 25.0, "modes_as_cm-1_and_gruneisen_parameter": [[210, 1.58], [210, 1.58], [242, 1.42], [242, 1.42], [281, 1.47], [281, 1.47], [500, 1.53], [500, 1.53], [578, 1.36], [578, 1.36], [628, 1.5], [628, 1.5]]}, {"at": "q = (1/4, 3/4, 1/2)", "percent_of_zone": 25.0, "modes_as_cm-1_and_gruneisen_parameter": [[216, 1.68], [216, 1.68], [233, 1.54], [233, 1.54], [280, 1.45], [280, 1.45], [511, 1.45], [511, 1.45], [579, 1.36], [579, 1.36], [623, 1.52], [623, 1.52]]}]}, "measured": ["Measured: density 7570 kg/m³ (δ, CrB type).", "Measured: density 7.6 g/cm³ (orthorhombic, calculated from the unit cell).", "Measured: density 7.57 g/cm³ (δ, orthorhombic, theoretical density).", "Measured: linear thermal expansion coefficient 12.9 10⁻⁶/K (300 to 1300 K).", "Measured: linear thermal expansion coefficient 12.9 10⁻⁶/K (δ, CrB type).", "Measured: volume 11.39 Å³/atom (diffraction)."], "ground_state": {"method": "r²SCAN", "program": "dft", "energy_above_hull_meV_per_atom": 0, "magnetic_order": "none"}, "notes_on_the_results": {"notes": ["The wavevectors were chosen by the learned potentials PET-OMAD and PET-MAD, which give 6.1 and 4.3 × 10⁻⁶/K for the mean coefficient, on structures that the potentials relaxed and DFT didn't. In our tests such a set typically missed a denser one's mean coefficient by 1%, and one time in ten by 4%, and an axis by three times as much.", "No mode at these wavevectors has a negative Grüneisen parameter.", "In DFT the crystal has no imaginary mode at the wavevectors that were calculated for these numbers, near the volume that zero-point motion gives it. The electrons are smeared by 0.25 eV, which can hide an instability that comes from states near the Fermi level. The crystal is stable throughout the zone in the learned potentials PET-OMAD, PET-MAD and PET-OMat, on structures that the potentials relaxed and DFT didn't.", "A separate calculation of its harmonic spectrum, by frozen waves, found no imaginary mode at its own wavevectors."]}, "run_times": {"this_property": ["The learned potential PET-OMAD, relaxation, and quasi-harmonic phonons in supercells (4-atom unit cell): 1.9 min on 4 vCPUs (AMD EPYC).", "The learned potential PET-MAD, relaxation, and quasi-harmonic phonons in supercells (4-atom unit cell): 2.6 min on 4 vCPUs (AMD EPYC).", "The learned potential PET-OMat, relaxation, and quasi-harmonic phonons in supercells (4-atom unit cell): 1.8 min on 4 vCPUs (AMD EPYC).", "r²SCAN single point, 20 runs (4 atoms, 2,940 k-points): 15 to 21 s each on 4 vCPUs (AMD EPYC), summing to 5.7 min.", "r²SCAN single point, 84 runs (16 atoms): from 9 s (140 k-points) to 17 s (168 k-points) on 16 vCPUs (AMD EPYC), summing to 18 min.", "Together these used 5.5 vCPU-hours."]}}